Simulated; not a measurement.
{"formula": "Sr2LaFe3O9", "space_group": "P-3m1", "property": "orbital make-up of the electronic states", "method": {"name": "r²SCAN+U (U = 2.5 eV on Fe), with Löwdin's projections of the states", "program": "our DFT code", "known_error": "In our tests on eleven compounds of Cr to Ni, VASP's U, which acts on other orbitals than our DFT code's, gave the d states 1 to 9 points more of the valence edge, in one made the lowest empty state another band's, and moved the d states' centre up by up to 0.4 eV and the anion's p down by up to 0.6 in the five where those were compared, while another choice of orbitals often changes a share by 10 to 60% of itself."}, "notes": ["Our DFT code projects the states on free atoms' orbitals, made orthogonal by Löwdin's method, and our own script averages over energy, so counts and shares are approximate.", "A shell's centre is the mean energy of the middle 80% of its filled states, over all its element's atoms, and its marks are the means around their 10% and 90% points. Its count includes its share of the bonds, so a formally empty shell has one too.", "What a shell has below the lowest energy that is counted, as in the 2s bands of N, O and F, is left out, so its count can be short.", "Energies are from the valence-band top, and states are counted down to −12 eV. A shell may have gaps between its marks, so its centre is a mean and needn't be a level. Weight in a distant band can pull a mark far out, and the centre too.", "The U lowers the filled states of the shell that it acts on and raises the empty ones, so these figures depend on its size.", "The shares of the highest filled and the lowest empty state are means over any states that are degenerate with them. Those within 0.3 eV can differ, since a flatter band nearby can outweigh that state.", "The rest of the states lies in shells that aren't named, such as most elements' outer s, or in no orbital, as between the atoms. Most metals' empty p shells aren't projected on, so their neighbours' counts and shares take in part of that weight.", "The empty d shell of Sr is projected on for the shares, and not for the counts.", "The d shells of Sr and La are wide enough to take in part of the neighbours' states, so their weight in the filled states can be too high.", "The f shell of La is empty in the free atom, so its count is mixed in from other states, and its weight in the filled states depends much on the projection.", "The remaining notes are on the crystal's structure and ground state.", "In our tests on oxides, the gap in r²SCAN with a U missed measured ones by 0.5 eV on average, and was about as often too wide as too narrow.", "r²SCAN+U can choose the wrong magnetic order, or give one to a crystal that really has none."], "caution": "The crystal's structure or ground state is in some doubt; see the notes after the results.", "structure": {"cell": {"a": 5.478, "c": 6.712}, "sites": [["Sr", "2d", "1/3", "2/3", 0.3353], ["La", "1a", 0, 0, 0], ["Fe", "1b", 0, 0, 0.5], ["Fe", "2d", "1/3", "2/3", 0.8296], ["O", "3e", 0.5, 0, 0], ["O", "6i", 0.1655, 0.8345, 0.675]], "relaxed_in": "r²SCAN+U (U = 2.5 eV on Fe)", "starting_structure": "a calculated one from the Materials Project"}, "values": {"filled_shells": {"La 5d": {"electrons_per_atom": 1.1, "centre_eV": -2.92, "lower_mark_eV": -5.4, "upper_mark_eV": -1.4}, "La 4f": {"electrons_per_atom": 0.2, "centre_eV": -1.98, "lower_mark_eV": -4.6, "upper_mark_eV": -0.8}, "Fe 3d": {"electrons_per_atom": 5.6, "centre_eV": -5.66, "lower_mark_eV": -7.2, "upper_mark_eV": -1.8}, "O 2p": {"electrons_per_atom": 5.1, "centre_eV": -2.55, "lower_mark_eV": -5.5, "upper_mark_eV": -0.8}}, "shares_within_0.3_eV_of_the_valence_band_top_percent": {"O 2p": 71, "Fe 3d": 24, "the rest": 4}, "shares_within_0.3_eV_of_the_conduction_band_bottom_percent": {"O 2p": 63, "Fe 3d": 28, "the rest": 8}, "shares_of_the_highest_filled_state_percent": {"O 2p": 75, "Fe 3d": 22, "the rest": 3}, "shares_of_the_lowest_empty_state_percent": {"O 2p": 61, "Fe 3d": 29, "the rest": 10}}, "ground_state": {"method": "r²SCAN+U", "program": "our DFT code", "energy_above_hull_meV_per_atom": 2, "magnetic_order": "antiferromagnetic", "kind_of_order_is_decided_in_this_method": false}, "notes_on_the_results": {"notes": ["The remaining notes are on the crystal's structure and ground state.", "The magnetic order is undecided, since a last start reached a state below the one that is given, and no other orders were tried there.", "Relaxed from bonds that are long and short in turn from ion to ion, which the starting structure's symmetry forbids, the crystal reaches a state with opposed spins that lies 15.6 meV per Fe below the state that is given, with a gap of about 0.3 eV. That shifts atoms by up to 0.21 Å, and the gain includes any tilts or other moves that come with it. So it would distort, and the values are the undistorted crystal's.", "In its magnetic order, a distortion shifts atoms by up to 0.04 Å, which is averaged out in the structure that is given.", "The electrons with a U may settle in several states, and this is the lowest that a search found in this cell."]}, "run_times": {"this_property": ["Our DFT code, r²SCAN+U single point with density of states, 2 runs (30 atoms, 108 k-points, 720-point k-mesh for the density of states, spin-polarised): 1.8 min each on 16 vCPUs (AMD EPYC).", "Of these, the runs added for the analysis of the shells (methods run: r²SCAN+U) used 29 vCPU-minutes.", "Of these, the runs added for the analysis of the band edges (methods run: r²SCAN+U) used 29 vCPU-minutes.", "A calculation may also rest on runs that weren't added for it."]}}